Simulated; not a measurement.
{"formula": "Ba2In2SnBi4", "space_group": "C2/m", "property": "Mössbauer parameters", "of": {"nucleus": "119Sn"}, "method": {"name": "r²SCAN+rVV10", "program": "dft", "known_error": "In our tests its isomer shifts missed 27 measured ones by 0.12 mm/s on average, and its splittings were typically a quarter off, and too large for tin(II)."}, "notes": ["The parameters are for atoms at rest. Velocities are for the γ ray of 23.87 keV. The splitting has the sign of eQVzz, for the excited level's tabulated quadrupole moment Q of −132 mb (Stone, IAEA, INDC(NDS)-0833, 2021).", "The isomer shift is against CaSnO₃ or SnO₂, from the density at the nucleus by a straight line that is fitted to the measured shifts of 27 sites. How well it ranks similar crystals hasn't been tested.", "Spin–orbit coupling is left out, which can move the gradients at and beside In, Sn and Bi. In our tests it moved some heavy elements' by next to nothing, and Bi's in Bi₂Se₃ by over half."], "structure": {"cell": {"a": 17.202, "b": 5.479, "c": 6.983, "beta": 110.77}, "sites": [["Ba", "4i", 0.1312, 0, 0.6218], ["In", "4i", 0.3364, 0, 0.9843], ["Sn", "2a", 0, 0, 0], ["Bi", "4i", 0.2063, 0, 0.2108], ["Bi", "4i", 0.4893, 0, 0.7228]], "relaxed_in": "r²SCAN+rVV10", "starting_structure": "a calculated one from the Alexandria database"}, "values": {"sites": {"Sn": {"isomer_shift_mm_per_s": 3.14, "quadrupole_splitting_mm_per_s": 0.87, "Vzz_1e21_V_per_m2": -10.4, "asymmetry": 0.25, "Vzz_axis": "along c"}}}, "ground_state": {"method": "r²SCAN+rVV10", "program": "dft", "energy_above_hull_meV_per_atom": 43, "magnetic_order": "none"}, "notes_on_the_results": {"notes": ["By Löwdin's projections, Sn's valence shell holds 1.78 s and 2.15 p electrons, of which the p orbital along the axis of Vzz holds 0.83 electrons, and the two across it 0.66 each on average. These counts move charge from anions to cations, so they compare only between sites with like neighbours, and to about 0.03 electron. In our tests an imbalance of under 0.2 electron followed the gradient poorly. In a few test crystals an s electron was worth about +3.6 mm/s of shift, and a p electron −0.4."]}, "run_times": {"this_property": ["r²SCAN+rVV10 single point with electric field gradients, 2 runs (9 atoms): 23 s (648 k-points) and 54 s (1,500 k-points) on 16 vCPUs (AMD EPYC).", "r²SCAN+rVV10 single point (9 atoms, 315 k-points): 18 s on 16 vCPUs (AMD EPYC).", "Together these used 25 vCPU-minutes."]}}